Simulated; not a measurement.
{"compound": "Sn(C7H5O2)2", "formula": "C14H10O4Sn", "g_per_mol": 360.9, "ligands_with_charges_guessed_from_their_bond_lengths": {"C7H5O2": "O=c1cccccc1[O-], bound by 2 O"}, "crystal": "The start is a measured structure (at 120 K, Marie C Barret et al., 2001, doi:10.1021/ic0100368; COD 4320053). As it's used here, it's in P-1 and is made of molecules, with 2 C14H10O4Sn in a primitive cell.", "method": "Plane-wave PAW DFT in VASP 6.6.1, at 520 eV, without spin–orbit coupling. rev-vdW-DF2 relaxed the crystal, with its cell and in its starting symmetry unless a mode at Γ proved clearly unstable, and the free molecule. r²SCAN-D4, r²SCAN+rVV10 and, in all but the dearest crystals, PBE0-D4 are single points on those structures. The compound is taken to stay this crystal and to evaporate whole: melting, other crystal forms, the loss of a ligand and decomposition weren't calculated, so a value doesn't show that it can be sublimed. Each molecule is in a cube that keeps it over 9 Å from its images, with a dipole correction. The crystal's k-mesh is 2×2×2 for its energies, in a primitive cell of 7.5×7.5×11.9 Å. PBE0's exact exchange is cut off at 7 Å in both phases. No larger or smaller molecule was tried in the vapour. Its vibrations weren't calculated, so it has no vapour pressure, and the crystal's stability is untested.", "known_errors": ["In a check against measurements, rev-vdW-DF2 met our marks for enthalpies and temperatures, but missed our mark for changes between like compounds. They're mostly halides, carbonyls, cyclopentadienyls and β-diketonates, with no amide or alkoxide. Some vibrations, single points and gases' shapes were redone after its first scores.", "On 69 measured crystals the enthalpy's mean error was 13% in rev-vdW-DF2, 13% in r²SCAN-D4, 19% in r²SCAN+rVV10 and 11% in PBE0-D4, with biases of +8%, +3%, +17% and +3%. Part of that is the measurements', as two of one compound differ by 13% on average, in the 39 that have several. In rev-vdW-DF2 the change between 92 like pairs was off by 14 kJ/mol (81% of its mean size), with the right sign in 40 of the 53 changes of 10 kJ/mol or more.", "On 29, the kelvins at which a measured pressure is reached were off by 8%, 12%, 8% and 12%, in that order of methods, and the pressures by a mean 1.0, 1.6, 1.0 and 1.7 powers of ten. For the 16 metal-organics, hypothetical packings included, log10 of the calculated pressure over the measured one averaged +1.2, +1.9, +0.1 and +2.4, and 9 M(acac)3's entropies of sublimation were 12 to 20% too high, which r²SCAN+rVV10's high enthalpies offset.", "Hypothetical packings were off by 24% in 25 enthalpies and 15% in 6 temperatures, in rev-vdW-DF2. The worst temperature, ZrBr4's, was off by -44%.", "A second DFT program, our DFT code, repeated 44 early crystals' static energies on the same structures. It differed by a mean 1.5% in r²SCAN+rVV10, but was always lower in rev-vdW-DF2: by 4 to 7% for compounds with carbon, and by up to 18% for halides.", "In small crystals, 680 eV (six tested) or finer grids (five) moved the static energies by 0.6% at most. Another 3 Å on the least vacuum and the mesh's least repeat (eleven) moved them by up to 0.3%, or 2% in SbI3. A larger cell for the vibrations moved six crystals' entropies by up to 1.6%, and their lowest optical modes by up to 7%, but in 39 whose first cell had forces of over 0.04 eV/Å it moved the entropy by up to 6%, and in 17 of those a low mode by 10 to 58%. ", "For a random 30 early molecules of over 35 atoms, a longer search of the gas's shapes, from another seed, gained at most 0.6 kJ/mol (0.3% of the static energy). "], "spin": {"net_unpaired_electrons": "0", "about": "No other spin of the crystal's own molecule was calculated."}, "sublimation": [{"change": "Sn(C7H5O2)2, crystal → Sn(C7H5O2)2, gas", "static_energy_kJ_per_mol": {"rev-vdW-DF2": 136.7, "r²SCAN-D4": 136.5, "r²SCAN+rVV10": 147.5, "PBE0-D4": 143.4, "range": "11.0 kJ/mol, 8% of their mean size"}, "enthalpy_at_298_K_kJ_per_mol_guessed_as_2RT_less": {"rev-vdW-DF2": 131.7, "r²SCAN-D4": 131.6, "r²SCAN+rVV10": 142.6, "PBE0-D4": 138.4, "range": "11.0 kJ/mol, 8% of their mean size"}}], "parts_of_the_first_static_energy_kJ_per_mol": {"parting_the_rigid_molecules_in_rev-vdW-DF2": 139.7, "their_relaxing_in_the_gas_in_rev-vdW-DF2": -3.1, "the_D4_term_of_r²SCAN-D4": 78.3, "the_D4_term_of_PBE0-D4": 142.0}, "in_rev-vdW-DF2": {"mean_bonds_Å": {"measured": {"Sn–O": 2.195}, "relaxed_crystal": {"Sn–O": 2.24}, "gas": {"Sn–O": 2.235}}, "crystal": {"density_g_per_cm3": 1.901, "short_contacts_between_molecules_Å": {"O···H": 2.26, "C···C": 3.26, "H···H": 2.19, "Sn···C": 3.65}, "space_group": "P-1", "hall_symbol": "-P 1", "cell_Å_and_degrees": [7.482, 7.486, 11.885, 85.469, 78.839, 75.065], "fractional_sites": "Sn 0.9345 0.8987 0.7170; O 0.9247 0.8040 0.9050; O 0.1957 0.9183 0.7684; O 0.1385 0.8257 0.5482; O 0.0266 0.5962 0.7073; C 0.4116 0.6907 0.0908; C 0.3974 0.2531 0.4187; C 0.2363 0.6487 0.1157; C 0.4854 0.7795 0.9923; C 0.4088 0.4291 0.3743; C 0.2952 0.2102 0.5238; C 0.0932 0.6875 0.0517; C 0.4052 0.8484 0.8961; C 0.3224 0.6015 0.4203; C 0.1841 0.3280 0.6095; C 0.0796 0.7794 0.9437; C 0.2303 0.8490 0.8687; C 0.2001 0.6521 0.5257; C 0.1367 0.5221 0.6148; H 0.5029 0.6466 0.1549; H 0.4815 0.1370 0.3660; H 0.2051 0.5728 0.1968; H 0.6279 0.7961 0.9877; H 0.5008 0.4307 0.2906; H 0.3015 0.0634 0.5423; H 0.9678 0.6391 0.0899; H 0.4918 0.9141 0.8288; H 0.3532 0.7216 0.3688; H 0.1213 0.2602 0.6867"}, "gas": {"Sn(C7H5O2)2": {"search": "The learned potential OrbMol-v2 relaxed 8 shaken starts, with any groups turned, and no other isomer tried. DFT relaxed the shape that it has in the crystal's start, and the potential's lowest. They ended within 0.3 kJ/mol.", "ligand_atoms_at_bonding_distance": "Sn has 4 O", "dipole_D": 3.97, "structure_Å": "Sn 0.898 0.189 -1.480; O 1.303 1.908 -0.040; O 1.366 -0.654 0.486; O -0.362 -1.710 -1.512; O -1.139 0.702 -0.860; C 2.045 1.499 4.360; C -4.611 -2.040 -0.130; C 1.886 2.596 3.510; C 1.995 0.154 4.004; C -3.669 -2.972 -0.571; C -4.426 -0.666 0.004; C 1.646 2.634 2.144; C 1.777 -0.430 2.758; C -2.354 -2.783 -0.975; C -3.298 0.110 -0.251; C 1.493 1.594 1.193; C 1.544 0.146 1.494; C -1.567 -1.610 -1.072; C -2.016 -0.246 -0.716; H 2.229 1.720 5.414; H -5.596 -2.429 0.137; H 1.960 3.577 3.989; H 2.147 -0.557 4.822; H -4.014 -4.010 -0.604; H -5.294 -0.105 0.366; H 1.558 3.625 1.689; H 1.781 -1.524 2.725; H -1.804 -3.677 -1.283; H -3.393 1.184 -0.068"}}}, "run_times": ["r²SCAN single point on a molecule, to choose its spin, in VASP (29 atoms): 47 s on 16 vCPUs (AMD EPYC).", "rev-vdW-DF2 relaxation of a crystal and its cell in VASP (58 atoms): 438 s on 16 vCPUs (AMD EPYC).", "single points on a crystal, up to r²SCAN+rVV10, in VASP (58 atoms): 209 s on 16 vCPUs (AMD EPYC).", "single points on a crystal, up to PBE0, in VASP (58 atoms): 1,861 s on 16 vCPUs (AMD EPYC).", "rev-vdW-DF2 single point on a molecule in its crystal's shape, in VASP (29 atoms): 114 s on 16 vCPUs (AMD EPYC).", "a search of a molecule's shapes, with the learned potential OrbMol-v2 (29 atoms): 19 s on 8 vCPUs (AMD EPYC).", "rev-vdW-DF2 relaxation of a molecule in VASP, 2 runs (29 atoms): 424 to 718 s each on 16 vCPUs (AMD EPYC).", "single points on a molecule, up to r²SCAN+rVV10, in VASP (29 atoms): 343 s on 16 vCPUs (AMD EPYC).", "single points on a molecule, up to PBE0, in VASP (29 atoms): 296 s on 16 vCPUs (AMD EPYC)."]}